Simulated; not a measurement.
{"film": "amorphous In–Ga–Zn oxide (In:Ga:Zn = 2:1:2)", "defect": "an oxygen vacancy", "method": "Plane-wave PAW DFT in VASP 6.6.1, with the potentials In_d, Ga_d_GW, Zn, O and H, at 450 eV, in a periodic amorphous cell of about 72 metal atoms, made self-consistent at the one k-point (¼, ¼, ¼). Each run begins with a rough one in PBEsol, which in a charged cell gives a BRMIX warning, as it starts from neutral atoms. Every run is a single point at a structure that r²SCAN relaxed in our DFT code, in a cell that a learned potential had quenched. A defect's structure is a minimum from a search about one site. It needn't be the lowest there, nor its charge the stable one. The cell has one defect for about 100 O, and a uniform background cancels any charge. Its O are matched to the perfect film's by the least movement, which also names any vacant site, and a distance from the defect is from the nearest of that site and its H. r²SCAN and LAK are meta-GGAs, and HSE06 is a screened hybrid. A quadrupole coupling, as NMR sees it, is C_Q = eQV_zz/h, where V_zz is the largest principal value in size of the electric field gradient at the nucleus, with the atoms at rest and no spin. η is that tensor's asymmetry, from 0 to 1, and near 1 the sign of C_Q means little. Q is 2.85783 for ²H, −25.58 for ¹⁷O, 772 for ¹¹⁵In, 107 for ⁷¹Ga and 122 for ⁶⁷Zn, in mb (Pyykkö, Mol. Phys. 116, 1328, 2018), the last good to 8%. The cores are frozen, so their polarisation is left out. The atoms described are any H, any hydroxyl's O, the nearest metal to any H on metal and, where electrons are trapped, the nearby metal or pair of metals whose spheres gain most s electrons in r²SCAN. Beside an H, those must also match the metals that hold the electrons in our DFT code. If that leaves no O or no metal, the most changed one is added, which is that within 4 Å whose 1s level the defect moves most, up or down. In, Ga and Zn count as bonded to O within 2.65, 2.35 and 2.5 Å, and to H within 2.45, 2.2 and 2.25, and H to O within 1.3.", "film's_making": "The film is modelled by 7 cubic, periodic and stoichiometric cells of 161 atoms, with no surface and no hydrogen of their own. A learned potential cooled each from a melt, at 10 K/ps from 1,900 to 700 K, at no pressure. 1 more of this film's cells was dropped for beginning to crystallise. r²SCAN relaxed the cells to zero pressure, though a cube keeps a shear stress of about 1 GPa, and aged them: it put a vacancy (neutral, and +2) or a proton at each O, or a hydride beside each metal atom, relaxed, undid that and relaxed again, and kept any form that was over 0.04 eV lower with no O–O or metal–metal bond. A wider search can still find lower ones. A sputtered or ALD film isn't made so, and its structure may differ.", "known_errors": "Against PySCF's r²SCAN with all electrons in 11 small molecules, the gradients at In, Ga and Zn were on average 10 to 12% too small with the usual potentials, and 2 to 4% with semicore ones, which free the next s and p shells. With either they were about 4% too small at O, and 3% too large at H. In four cells of amorphous InGaZnO₄, semicore potentials raised In's by 10%, Ga's by 9% and Zn's by 4%. No value here is corrected for that. In five defects' cells with the usual potentials, a cutoff of 600 eV or four k-points moved an element's in r²SCAN by under 1% on average. No larger cell was tried, and no second code has repeated a film.", "lab_check": "Against seven measured couplings of Zn, Ga and O in crystalline oxides and hydroxides, r²SCAN's median miss was 20%, which misses our bar of 15%, LAK's 20% and HSE06's 18%. r²SCAN's were 20 to 26% too small at three Ga, 43% at the one Zn, and up to 17% too large at three O. With semicore potentials, which we tried afterwards, its median miss was 18%. We found none at In or H, or in a film.", "series": "Quadrupole couplings: oxygen vacancies in amorphous In–Ga–Zn oxide (In:Ga:Zn = 2:1:2)", "cell": {"name": "cell 2, site 106", "atoms_with_no_defect": "In28 Ga14 Zn28 O91", "side_Å": 12.71, "film's_density_g/cm³": 6.03}, "charge": "+2", "metals_about_the_vacant_site_in_the_perfect_film": "Ga2Zn", "atoms_within_4_Å_of_the_defect_or_described_below,_by_their_numbers_in_this_cell,_xyz_in_Å": "the vacant site: 0.00 0.00 0.00; O 101: -1.38 0.91 0.64; Zn 47: -1.90 -0.92 0.29; Ga 38: -0.15 1.36 1.89; Ga 30: 1.66 -1.59 -1.64; O 152: 0.92 0.10 2.72; O 91: -2.40 -0.09 -1.61; O 114: 1.94 -2.25 0.02; O 143: 2.26 0.14 -1.95; O 115: 0.00 -2.06 -2.17; Zn 62: 0.34 -1.75 2.51; O 78: -0.21 2.67 -1.57; In 10: -2.25 1.95 -0.96; O 134: -1.70 -1.39 2.33; O 126: 0.79 2.83 1.45; In 12: 0.91 1.57 -2.97; O 116: -2.42 -2.71 -0.31; Zn 48: 0.80 3.65 -0.30; Zn 58: -1.67 -0.54 -3.38; O 147: -0.08 -3.55 1.80", "nuclei": [{"nucleus": "¹⁷O of atom 91", "is": "the most changed O within 4 Å", "neighbours_(and_how_many_O_each_metal_has)": "Zn at 1.97 Å (4 O), In at 2.13 Å (6 O), Zn at 2.13 Å (4 O), In at 2.15 Å (5 O)", "from_the_defect_Å": 2.89, "in_the_perfect_film": "Zn at 2.02 Å (4 O), Zn at 2.03 Å (4 O), In at 2.19 Å (6 O), In at 2.19 Å (6 O)", "moved_from_there_Å": 0.19, "in_the_perfect_film_in_r²SCAN": {"C_Q_MHz": 3.42, "η": 0.57}, "C_Q_MHz": {"r²SCAN": 3.01, "LAK": 2.76, "HSE06": 3.17}, "η": {"r²SCAN": 0.52, "LAK": 0.5, "HSE06": 0.58}}, {"nucleus": "⁶⁷Zn of atom 58", "is": "the most changed metal within 4 Å", "neighbours": "O at 1.93, 1.97, 2.04 and 2.04 Å; nearest metal Zn at 2.97 Å", "from_the_defect_Å": 3.81, "in_the_perfect_film": "O at 1.93, 1.96, 2.02 and 2.04 Å; nearest metal In at 2.97 Å", "moved_from_there_Å": 0.16, "in_the_perfect_film_in_r²SCAN": {"C_Q_MHz": 15.1, "η": 0.64}, "C_Q_MHz": {"r²SCAN": -18.3, "LAK": -18.6, "HSE06": -19.0}, "η": {"r²SCAN": 0.34, "LAK": 0.33, "HSE06": 0.3}}], "other_atoms_within_4_Å": {"columns": "the atom (and its neighbours), its distance from the defect in Å, C_Q in MHz in the perfect film in r²SCAN, the same here in r²SCAN, LAK and HSE06, and η here in r²SCAN", "rows": ["O 101 (InGaZn) 1.77 4.69 5.29 4.82 5.50 0.50", "Zn 47 (4 O) 2.13 35.1 49.0 50.2 49.3 0.45", "Ga 38 (4 O) 2.34 22.1 20.8 20.9 21.9 0.20", "Ga 30 (4 O) 2.83 12.0 28.2 28.3 29.4 0.01", "O 152 (Ga2Zn) 2.87 4.40 5.66 5.25 5.86 0.18", "O 114 (In2Ga, was In2GaZn) 2.97 -2.41 -3.94 -3.68 -4.08 0.72", "O 143 (InGa2Zn) 2.99 3.02 -2.38 -2.16 -2.54 0.88", "O 115 (InGaZn, was In2GaZn) 2.99 3.58 -3.57 -3.34 -3.77 0.73", "Zn 62 (4 O, was 5 O) 3.08 -17.9 25.9 26.4 -26.7 0.97", "O 78 (In3Zn) 3.10 3.42 3.16 2.99 3.24 0.21", "In 10 (5 O, was 6 O) 3.13 -270 -263 -260 -279 0.09", "O 134 (In2Zn2) 3.20 -3.10 -3.14 -2.86 -3.37 0.28", "O 126 (InGaZn) 3.27 -3.37 4.00 3.67 4.22 0.86", "In 12 (5 O) 3.48 -179 -176 -174 -187 0.83", "O 116 (In4Zn) 3.65 1.34 -2.14 -2.03 -2.16 0.69", "Zn 48 (4 O) 3.75 -22.2 -20.6 -20.9 -21.7 0.78", "O 147 (In2Zn2) 3.98 -1.90 2.05 1.86 2.19 0.70"]}, "run_times": ["r²SCAN ground state, with core levels and field gradients, in VASP, 2 runs (160 to 161 atoms): 579 to 639 s each on 16 vCPUs (AMD EPYC).", "LAK ground state, with core levels and field gradients, in VASP (160 atoms): 685 s on 16 vCPUs (AMD EPYC).", "HSE06 ground state, with core levels and field gradients, in VASP (160 atoms): 2,911 s on 16 vCPUs (Intel Xeon)."]}